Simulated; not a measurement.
{"property": "formation energy and charge levels of a defect in a 2D semiconductor or insulator", "host": "monolayer WS₂ (2H)", "formula": "WS2", "defect": "Sc on a site of W", "symbol": "Sc_W", "series": ["Atoms on a site of W, in monolayer WS₂, with what is put in changing", "Monolayers with Sc on the site of a cation, with the host changing"], "method": "Plane-wave PAW DFT in our DFT code, on a free-standing monolayer that repeats only in its plane, with no symmetry and no vibrations. r²SCAN+rVV10 made 62 rough relaxations in a cell of 48 sites at one k-point, from different sites, remade bonds, random moves and net spins, and from the lowest neutral shapes among 120 relaxations in the learned potential PET-MAD and in another. r²SCAN+rVV10 relaxed the lowest few at each charge in the main cell of 108 sites at Γ, and HSE06, which has no dispersion here, relaxed the lowest few of those, and each charge's shape at the next. r²SCAN+rVV10 also tried HSE06's lowest. rev-vdW-DF2 relaxed only r²SCAN+rVV10's lowest, or failing that HSE06's. Each of these three functionals has its own lattice, which is held. Forces were brought under 0.025 eV/Å. The charges from −2 to +2 were tried. The screened hybrid is a single point on HSE06's structure. It is r²SCAN with a share of exact exchange that follows the sheet's calculated screening, from 7% at short range to 100% at long range. Spin–orbit coupling is only in the values that name it, which are single points with any moment along the normal. Each listed charge's lowest state in the main cell was tested by our DFT code's search for lower electronic states. A charged cell is corrected to a lone defect by our own form of the dielectric-slab correction (after Komsa and others, Phys. Rev. X 4, 031044), with r²SCAN+rVV10's static polarisabilities and the far atoms' potentials.", "lab_check_and_known_error": "This kind missed its lab check for levels, sites and ionisation energies, and passed it for the type of doping. The levels were measured by tunnelling in Mo and W dichalcogenides on substrates, while these sheets are free, and are themselves uncertain by 0.1 to 0.35 eV. With spin–orbit shifts added, HSE06's one-electron levels missed 21 measured depths by 0.30 eV on average (14% of the gap, against a mark of 10%), mostly by being shallower, and ordered 87% of clearly different pairs rightly. Its charge transition levels missed 12 by 0.29 eV (15%), the screened hybrid's by 0.27 (14%), and both ordered only 55% rightly. HSE06 had the measured type of doping in 24 of 26 cases, and the site, shape or spin in 10 of 14, some of them measured on thicker crystals, and two hosts' ionisation energies missed by 3% on average. Before doubtful measurements were set aside those were 25 of 29, 10 of 15 and, for three hosts, 6%. No formation energy was checked against a measurement. In r²SCAN+rVV10, and mostly in Mo and W dichalcogenides, a cell about twice as large moved formation energies and levels by 0.02 eV on average (under 1% of the mean energy or gap), though a shallow carrier's can move by 0.2. In that functional VASP repeated 49 formation energies to 0.02 eV on average (0.7% of their mean size), and 99 levels to under 0.01 eV (0.3% of the gap). In 59 cases from across this kind, a search with three times the starts found an HSE06 state that was over 0.1 eV lower (4% of a typical gap) at 10 of 195 charges, by up to 0.85 eV, though at none in a Mo or W dichalcogenide.", "definitions": "A defect counts as named while its guests stay near their sites and no other atom leaves its own by most of a bond. Other defects of the same atoms, such as swaps, weren't searched in full. Charge transition levels are thermodynamic, between the lowest shapes and spins found at each charge, and include the weakly screened energy of charging a sheet in vacuum. Of the band gaps, only the screened hybrid's and G₀W₀'s have that energy too, so a level just beyond another method's edge (a negative depth) can be inside a free sheet's gap. The screened hybrid's depths can be a few tenths of an eV too large, as its gap is mostly wider than G₀W₀'s and lacks spin–orbit coupling. A substrate or a dielectric would narrow the gap, and make donors and acceptors shallower. A carrier spreads over the cell if its mean weight on the outer half of the atoms is over 60% of that on all. A charge that is only such a carrier isn't counted, and a method that doesn't hold a charge has no value for its levels. A defect that is positive at mid-gap acts as a donor, and one that is negative as an acceptor, while a neutral one may still be a deep trap. There two charges are given where a level lies within 0.1 eV, and a neutral defect's spread carrier counts as given up. The screening length is 2π times the in-plane polarisability. One-electron levels are Kohn–Sham eigenvalues above that method's valence band, aligned by the far atoms with no charge correction. They're among the ten bands on either side of the last filled one, less those that spread over the cell. Without spin or spin–orbit coupling each holds two electrons. HSE06's solid reservoirs have r²SCAN+rVV10's cells, which are scaled to its own minimum unless they hold layers, chains or molecules. In a limit that is rich in one of the host's elements, the monolayer sets the other's, and no further compound is considered. A method in which the monolayer is unstable against its elements has no such limits. Heights count from the bent sheet, and nearest atoms are in Å from the defect's middle, with z along the normal. Moments are Hirshfeld's. A small v is a vacancy.", "notes": ["Sc_W(+1) is counted, in r²SCAN+rVV10 and the runs that start from it, with a net spin of 2 μB (but nearer 0 with spin–orbit coupling, where it's free).", "Sc_W(+1) has another spin within 0.05 eV in HSE06, so its spin is undecided.", "Sc_W(+1) has opposed moments in HSE06, which favours them, so it may be a broken-symmetry stand-in for the true spin state. Its largest moment is 0.3 μB there, and 0.2 in r²SCAN+rVV10.", "Sc_W(-1) has opposed moments in HSE06, which favours them, so it may be a broken-symmetry stand-in for the true spin state. Its largest moment is 0.2 μB there, and 0.0 in r²SCAN+rVV10.", "In r²SCAN+rVV10 the level to the charge +2 lies well inside the valence band, and isn't listed.", "The charge -3 wasn't tried, and may be stable too."], "host_values": {"lattice_constants_Å": {"HSE06": [3.159], "r²SCAN+rVV10": [3.17], "rev-vdW-DF2": [3.173]}, "bonds_in_HSE06_Å": {"W–S": [2.4]}, "band_gap_eV": {"HSE06": 2.36, "screened hybrid": 2.93, "r²SCAN+rVV10": 1.97, "rev-vdW-DF2": 1.86, "r²SCAN+rVV10 with spin–orbit coupling": 1.71, "G₀W₀ from r²SCAN, on HSE06's structure": 2.7}, "valence_band_from_the_vacuum_eV": {"HSE06": -6.11, "screened hybrid": -6.43, "r²SCAN+rVV10": -5.95, "rev-vdW-DF2": -5.93, "r²SCAN+rVV10 with spin–orbit coupling": -5.72}, "static_screening_length_in_r²SCAN+rVV10_Å": 37.7, "formation_energy_eV_per_formula_unit": {"HSE06": -2.74, "r²SCAN+rVV10": -2.55, "rev-vdW-DF2": -2.49}}, "formation_energy_when_neutral_eV": {"from hcp Sc and bcc W": {"HSE06": 0.39, "r²SCAN+rVV10": 0.0, "rev-vdW-DF2": 0.19}, "on the two limits": "They are lower bounds, since a guest's own compounds with the host's elements may form first, which can raise them by several eV.", "W-rich, with Sc from hcp Sc": {"HSE06": 0.39, "r²SCAN+rVV10": 0.0, "rev-vdW-DF2": 0.19}, "S-rich, with Sc from hcp Sc": {"HSE06": -2.35, "r²SCAN+rVV10": -2.55, "rev-vdW-DF2": -2.3}}, "charge_with_the_Fermi_level_at_mid_gap": {"HSE06": "-1", "screened hybrid": "-1", "r²SCAN+rVV10": "-1", "rev-vdW-DF2": "-1"}, "charges_stable_within_the_gap": {"HSE06": [0, -1, -2], "screened hybrid": [1, 0, -1, -2]}, "charge_transition_levels": [{"transition": "(+1/0)", "caution": "Some of these results are doubtful; see the notes after them.", "from_the_vacuum_eV": {"HSE06": -6.15, "screened hybrid": -6.16, "r²SCAN+rVV10": -6.08, "rev-vdW-DF2": -6.09, "r²SCAN+rVV10 with spin–orbit coupling": -5.92}, "above_the_valence_band_eV": {"HSE06": -0.03, "screened hybrid": 0.27, "r²SCAN+rVV10": -0.13, "rev-vdW-DF2": -0.16, "r²SCAN+rVV10 with spin–orbit coupling": -0.2}, "below_the_conduction_band_eV": {"HSE06": 2.4, "screened hybrid": 2.65, "r²SCAN+rVV10": 2.1, "rev-vdW-DF2": 2.03, "r²SCAN+rVV10 with spin–orbit coupling": 1.91}, "notes_on_the_results": {"caution": ["At the charge +1, r²SCAN+rVV10 has another shape or spin than HSE06, and rev-vdW-DF2 starts from that."]}}, {"transition": "(0/-1)", "from_the_vacuum_eV": {"HSE06": -5.12, "screened hybrid": -5.15, "r²SCAN+rVV10": -5.16, "rev-vdW-DF2": -5.24, "r²SCAN+rVV10 with spin–orbit coupling": -5.08}, "above_the_valence_band_eV": {"HSE06": 0.99, "screened hybrid": 1.29, "r²SCAN+rVV10": 0.79, "rev-vdW-DF2": 0.69, "r²SCAN+rVV10 with spin–orbit coupling": 0.64}, "below_the_conduction_band_eV": {"HSE06": 1.37, "screened hybrid": 1.64, "r²SCAN+rVV10": 1.18, "rev-vdW-DF2": 1.17, "r²SCAN+rVV10 with spin–orbit coupling": 1.07}}, {"transition": "(-1/-2)", "from_the_vacuum_eV": {"HSE06": -4.0, "screened hybrid": -4.02, "r²SCAN+rVV10": -3.98, "rev-vdW-DF2": -4.02, "r²SCAN+rVV10 with spin–orbit coupling": -3.97}, "above_the_valence_band_eV": {"HSE06": 2.11, "screened hybrid": 2.41, "r²SCAN+rVV10": 1.97, "rev-vdW-DF2": 1.91, "r²SCAN+rVV10 with spin–orbit coupling": 1.75}, "below_the_conduction_band_eV": {"HSE06": 0.25, "screened hybrid": 0.52, "r²SCAN+rVV10": 0.0, "rev-vdW-DF2": -0.04, "r²SCAN+rVV10 with spin–orbit coupling": -0.04}}], "agreement_of_the_methods": "HSE06, r²SCAN+rVV10 and rev-vdW-DF2 disagree on the sign of the formation energy from the elements, and span 0.39 eV, or 100% of the largest. HSE06, screened hybrid, r²SCAN+rVV10 and rev-vdW-DF2 agree on its charge at mid-gap. From the vacuum, the 4 functionals' (+1/0) levels span 0.08 eV, or 3% of HSE06's gap. From the vacuum, the 4 functionals' (0/-1) levels span 0.12 eV, or 5% of HSE06's gap. From the vacuum, the 4 functionals' (-1/-2) levels span 0.04 eV, or 2% of HSE06's gap.", "states": [{"charge": 1, "method": "HSE06", "net_spin_μB": 0, "structure": "One Sc lies on a site of W, with 6 S at 2.49 (×2) and 2.51 (×4) Å and 6 W at 3.22 (×2), 3.25 (×2) and 3.29 (×2) Å.", "largest_moments_μB": ["W -0.26", "W 0.26", "W -0.21", "W 0.21"], "Bader_charges_e": ["Sc +1.73"], "one_electron_levels_in_the_gap_eV": {"HSE06": ["0.54: up, empty, 59% on W, 34% on S, 7% on Sc", "0.93: up, empty, 51% on W, 39% on S, 10% on Sc", "0.54: down, empty, 59% on W, 34% on S, 7% on Sc", "0.93: down, empty, 51% on W, 39% on S, 10% on Sc"], "r²SCAN+rVV10 with spin–orbit coupling": ["0.18 (×2): empty", "0.40 (×2): empty"]}, "charge_correction_eV": 0.74, "nearest_atoms": ["Sc 0.00 0.00 0.00", "S -1.68 -0.97 1.57", "S -1.68 -0.97 -1.56", "S 0.03 1.98 -1.55", "S 1.73 -0.97 -1.55", "S 0.03 1.98 1.56", "S 1.73 -0.97 1.55", "W -3.22 -0.02 0.00", "W -1.63 -2.78 0.00", "W -1.58 2.84 0.01", "W 1.67 -2.79 0.00", "W 1.58 2.88 0.01", "W 3.29 -0.07 0.00"], "next_states_found": [{"higher_by_eV": {"HSE06": 0.01}, "net_spin_μB": 2, "structure": "One Sc lies on a site of W, with 6 S at 2.51 Å and 6 W at 3.26 Å."}]}, {"charge": 0, "method": "HSE06", "net_spin_μB": 1, "structure": "One Sc lies on a site of W, with 6 S at 2.51 Å and 6 W at 3.24 Å.", "largest_moments_μB": ["W 0.28", "W 0.28", "W 0.26", "W 0.26", "W -0.23", "W -0.23", "Sc 0.09"], "Bader_charges_e": ["Sc +1.73"], "one_electron_levels_in_the_gap_eV": {"HSE06": ["0.12: up, filled, 64% on W, 32% on S", "0.18: up, filled, 60% on W, 34% on S, 6% on Sc", "0.97: up, empty, 52% on W, 38% on S, 9% on Sc", "0.14: down, filled, 63% on W, 32% on S", "0.81: down, empty, 59% on W, 33% on S, 8% on Sc", "1.17: down, empty, 51% on W, 39% on S, 10% on Sc"], "r²SCAN+rVV10 with spin–orbit coupling": ["0.16: filled", "0.29: empty", "0.41: empty", "0.54: empty"]}, "nearest_atoms": ["Sc 0.00 0.00 0.00", "S -0.01 1.96 1.56", "S -1.70 -0.97 1.56", "S 1.69 -0.98 -1.56", "S -1.70 -0.98 -1.56", "S -0.01 1.96 -1.56", "S 1.69 -0.98 1.56", "W -1.60 2.82 0.00", "W -3.24 -0.03 0.00", "W 1.57 2.83 0.00", "W -1.67 -2.77 0.00", "W 1.65 -2.79 0.00", "W 3.24 -0.04 0.00"], "next_states_found": [{"higher_by_eV": {"HSE06": 0.09}, "net_spin_μB": 3, "structure": "One Sc lies on a site of W, with 6 S at 2.50 Å and 6 W at 3.24 Å."}]}, {"charge": -1, "method": "HSE06", "net_spin_μB": 0, "structure": "One Sc lies on a site of W, with 6 S at 2.50 Å and 6 W at 3.21 (×2) and 3.24 (×4) Å.", "largest_moments_μB": ["W 0.22", "W -0.22", "W 0.14", "W -0.14", "W -0.08", "W 0.08"], "Bader_charges_e": ["Sc +1.71"], "one_electron_levels_in_the_gap_eV": {"HSE06": ["0.32: up, filled, 60% on W, 34% on S, 6% on Sc", "0.43: up, filled, 60% on W, 33% on S, 7% on Sc", "1.16: up, empty, 51% on W, 40% on S, 9% on Sc", "0.31: down, filled, 60% on W, 34% on S, 6% on Sc", "0.43: down, filled, 60% on W, 33% on S, 7% on Sc", "1.16: down, empty, 51% on W, 40% on S, 9% on Sc"], "r²SCAN+rVV10 with spin–orbit coupling": ["0.02 (×2): filled", "0.29 (×2): filled", "0.56 (×2): empty"]}, "charge_correction_eV": 0.8, "nearest_atoms": ["Sc 0.00 0.00 0.00", "S -0.01 1.95 1.56", "S -0.01 1.95 -1.56", "S 1.69 -0.99 1.56", "S 1.69 -0.99 -1.56", "S -1.71 -0.98 1.55", "S -1.71 -0.99 -1.55", "W 3.21 -0.02 0.00", "W 1.59 2.79 0.00", "W -1.59 2.81 0.00", "W 1.64 -2.78 0.00", "W -3.24 -0.04 0.00", "W -1.66 -2.79 0.00"], "next_states_found": [{"higher_by_eV": {"HSE06": 0.12}, "net_spin_μB": 2, "structure": "One Sc lies on a site of W, with 6 S at 2.49 (×4) and 2.51 (×2) Å and 6 W at 3.19 (×2), 3.23 (×2) and 3.26 (×2) Å."}]}, {"charge": -2, "method": "HSE06", "net_spin_μB": 1, "structure": "One Sc lies on a site of W, with 6 S at 2.50 Å and 6 W at 3.22 Å.", "largest_moments_μB": ["W 0.11", "W 0.11", "W 0.10", "W 0.10", "W 0.09", "W 0.09", "Sc 0.09"], "Bader_charges_e": ["Sc +1.70"], "one_electron_levels_in_the_gap_eV": {"HSE06": ["0.46 (×2): up, filled, 59% on W, 34% on S, 6% on Sc", "0.80: up, filled, 49% on W, 41% on S, 9% on Sc", "0.67 (×2): down, filled, 58% on W, 34% on S, 8% on Sc", "1.38: down, empty, 50% on W, 41% on S, 8% on Sc"], "r²SCAN+rVV10 with spin–orbit coupling": ["0.14: filled", "0.31: filled", "0.40: filled", "0.53: filled", "0.61: filled", "0.86: empty"]}, "charge_correction_eV": 3.19, "nearest_atoms": ["Sc 0.00 0.00 0.00", "S 1.68 -0.97 1.57", "S 1.68 -0.97 -1.57", "S 0.00 1.94 1.57", "S -1.69 -0.97 1.57", "S 0.00 1.94 -1.57", "S -1.69 -0.97 -1.57", "W 1.62 -2.77 0.00", "W 3.21 -0.02 0.00", "W 1.59 2.80 0.00", "W -1.63 -2.77 0.00", "W -3.22 -0.02 0.00", "W -1.59 2.80 0.00"]}], "run_times": ["r²SCAN+rVV10 single point in our DFT code (48 atoms): 13 s on 4 vCPUs (AMD EPYC).", "r²SCAN+rVV10 rough relaxations of the search, up to eight in turn, in our DFT code, 16 runs (48 atoms): 66 to 957 s each on 4 vCPUs (AMD EPYC, Intel Xeon).", "relaxations with a learned potential, and not DFT (48 atoms): 6 s on one shared H100.", "relaxations with the learned potential PET-MAD, and not DFT (48 atoms): 111 s on 16 vCPUs (AMD EPYC).", "r²SCAN+rVV10 single point in our DFT code, 6 runs (108 atoms): 21 to 88 s each on 16 vCPUs (AMD EPYC).", "r²SCAN+rVV10 relaxation in our DFT code, 8 runs (108 atoms): 61 to 322 s each on 16 vCPUs (AMD EPYC, Intel Xeon).", "HSE06 single point in our DFT code (108 atoms): 15 s on one H200.", "HSE06 relaxation in our DFT code, 9 runs (108 atoms): 11 to 27 s each on one H200.", "HSE06 search for a lower electronic state in our DFT code, 2 runs (108 atoms): 36 to 116 s each on one H100.", "r²SCAN+rVV10 search for a lower electronic state in our DFT code, 5 runs (108 atoms): 198 to 1,074 s each on 16 vCPUs (AMD EPYC, Intel Xeon).", "screened hybrid single point in our DFT code (108 atoms): 20 s on one H200.", "screened hybrid single point with a search for a lower electronic state in our DFT code (108 atoms): 69 s on one H100.", "rev-vdW-DF2 single point in our DFT code (108 atoms): 19 s on 16 vCPUs (AMD EPYC).", "rev-vdW-DF2 relaxation with a search for a lower electronic state in our DFT code, 4 runs (108 atoms): 43 to 179 s each on 16 vCPUs (AMD EPYC).", "r²SCAN+rVV10 spin–orbit single point in our DFT code (108 atoms): 9 s on one H200.", "r²SCAN+rVV10 spin–orbit single point with a search for a lower electronic state in our DFT code, 4 runs (108 atoms): 18 to 38 s each on one H200.", "HSE06 search for a lower electronic state in our DFT code, 3 runs (108 atoms): 29 to 39 s each on one H200.", "screened hybrid single point with a search for a lower electronic state in our DFT code, 3 runs (108 atoms): 67 to 109 s each on one H200."]}